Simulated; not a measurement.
{"formula": "BaNbO3", "space_group": "Pm-3m", "property": "phonon-limited electrical resistivity", "method": {"name": "Harmonic phonons and their coupling to the electrons by linear response in r²SCAN, without spin–orbit coupling, and then the Boltzmann equation, whose result our own script scales to the converged plasma energy", "program": "dft", "known_error": "In our tests it gave 0.35 to 1.6 times the measured resistivities of 37 compounds, and typically 0.85 times."}, "notes": ["The mesh of phonons stands for a supercell 12 Å wide. The electrons' smearing of 0.4 eV, with which the phonons were calculated, can hide a weak charge-density wave.", "The wire is a square one along an edge of the cubic cell, whose walls scatter every electron diffusely. Wires in other directions may differ: in our two tests on cubic metals, they gave up to 7% more in NiAl, and about twice as much in ReO₃.", "In our tests on 20 superconductors, λ in r²SCAN was typically 1.5 times the value inferred from experiment."], "caution": "Some of these results are doubtful; see the notes after them.", "values": {"resistivity_300K_microohm_cm": 9.9, "resistivity_rise_300K_percent_per_K": 0.5, "resistivity_77K_microohm_cm": 0.51, "resistivity_of_8nm_wire_along_best_of_three_axes_300K_microohm_cm": 21, "current_weighted_mean_free_path_300K_nm": 16, "drude_lifetime_300K_fs": 23, "electronic_thermal_conductivity_by_wiedemann_franz_300K_W_per_m_K": 74, "plasma_energy_eV": 4.7, "root_mean_square_fermi_speed_1e6_m_per_s": 0.68, "states_of_both_spins_at_fermi_level_per_eV_per_atom": 0.25, "electron_phonon_coupling_lambda": 0.2, "transport_electron_phonon_coupling": 0.25, "phonon_energy_below_which_half_of_the_transport_coupling_lies_meV": 48, "phonon_energy_below_which_half_of_the_resistivity_at_77K_lies_meV": 21}, "structure": {"cell": {"a": 4.1}, "sites": [["Ba", "1a", 0, 0, 0], ["Nb", "1b", 0.5, 0.5, 0.5], ["O", "3c", 0, 0.5, 0.5]], "relaxed_in": "r²SCAN", "starting_structure": "a calculated one from the Materials Project"}, "ground_state": {"method": "r²SCAN", "program": "dft", "energy_above_hull_meV_per_atom": 0, "magnetic_order": "none"}, "notes_on_the_results": {"notes": ["In μΩ cm, the resistivity is 1207 times the transport coupling, λ_tr, over the square of the plasma energy in eV, times 0.75 for how fully 300 K excites the phonons, and times 0.95 for the rest: the current favours the states that scatter least, and the bands change within kT of the Fermi level. The rise with temperature and the value at 77 K are by Ziman's formula, which at 77 K lay 10 to 80% above the full Boltzmann equation in our tests.", "The mean free path isn't scaled to the converged plasma energy, and its convergence with the mesh for the Fermi surface wasn't checked. With an eighth of the points on the mesh for the Fermi surface, the resistivity comes out 4% lower, and the wire's differs by 2%. The full mesh's density of states is within 3% of the converged one. The phonons' own mesh wasn't refined. The phonons were calculated directly at none of the wavevectors that would double the primitive cell, so an instability there could be missed."]}, "run_times": {"this_property": ["r²SCAN single point, 2 runs (5 atoms): 2 s (128 k-points) and 3 s (1,372 k-points) on 4 vCPUs (AMD EPYC).", "r²SCAN relaxation (5 atoms, 9×9×9 k-mesh, 3 steps): 6 s on 4 vCPUs (AMD EPYC).", "r²SCAN DFPT electron–phonon coupling with its ground state, Boltzmann resistivity and Eliashberg equations (5 atoms, 9×9×9 k-mesh, 3×3×3 q-mesh, 24×24×24 fine k- and q-mesh): 10 min on 16 vCPUs (AMD EPYC).", "Together these used 2.7 vCPU-hours."]}}